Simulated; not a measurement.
{"formula": "LaPdAuSn", "space_group": "P6_3mc", "property": "orbital make-up of the electronic states", "method": {"name": "r²SCAN, with Löwdin's projections of the states", "program": "our DFT code", "known_error": "In our tests on 61 crystals, our DFT code and VASP agreed within 0.05 eV on a centre and 1 point on a share nine times in ten, but another choice of orbitals often changes a share by 10 to 60% of itself, and typically moves a centre by 0.1 eV, or by 0.3 for an early metal's d and 0.7 for a metal's p."}, "notes": ["Our DFT code projects the states on free atoms' orbitals, made orthogonal by Löwdin's method, and our own script averages over energy, so counts and shares are approximate.", "A shell's centre is the mean energy of the middle 80% of its filled states, over all its element's atoms, and its marks are the means around their 10% and 90% points. Its count includes its share of the bonds, so a formally empty shell has one too.", "Energies are from the Fermi level, and states are counted down to −12 eV, or −17 for La 5d, Sn 5s and Sn 5p. A shell may have gaps between its marks, so its centre is a mean and needn't be a level. Weight in a distant band can pull a mark far out, and the centre too.", "Densities of states are of both spins, and are converged to about 5%, except beside narrow peaks and in dips. Those at the Fermi level are averaged over about 0.1 eV, so beside a steep edge they take in its tail.", "The rest of the states lies in shells that aren't named, such as most elements' outer s, or in no orbital, as between the atoms. Most metals' empty p shells aren't projected on, so their neighbours' counts and shares take in part of that weight.", "The d shell of La is wide enough to take in part of the neighbours' states, so its weight in the filled states and at the Fermi level can be too high.", "The f shell of La is empty in the free atom, so its count is mixed in from other states, and its weight in the filled states and at the Fermi level depends much on the projection.", "These states are calculated without spin–orbit coupling, which would split Au 5d and Sn 5p."], "values": {"filled_shells": {"La 5d": {"electrons_per_atom": 2.1, "centre_eV": -2.62, "lower_mark_eV": -6.4, "upper_mark_eV": -0.3}, "La 4f": {"electrons_per_atom": 0.2, "centre_eV": -2.23, "lower_mark_eV": -5.1, "upper_mark_eV": -0.2}, "Pd 4d": {"electrons_per_atom": 9.3, "centre_eV": -2.96, "lower_mark_eV": -4.4, "upper_mark_eV": -1.9}, "Au 5d": {"electrons_per_atom": 9.6, "centre_eV": -4.9, "lower_mark_eV": -5.5, "upper_mark_eV": -3.5}, "Sn 5s": {"electrons_per_atom": 1.4, "centre_eV": -7.59, "lower_mark_eV": -8.8, "upper_mark_eV": -2.4}, "Sn 5p": {"electrons_per_atom": 2.9, "centre_eV": -2.67, "lower_mark_eV": -5.6, "upper_mark_eV": -0.3}}, "states_at_the_fermi_level_per_eV_per_atom": 0.8, "mean_states_per_eV_per_atom_in_ranges_from_the_fermi_level": {"−1.5 to 0 eV": 0.54, "−0.3 to 0 eV": 0.69, "0 to 0.3 eV": 0.73, "0 to 1.5 eV": 0.39}, "shares_at_the_fermi_level_percent": {"Sn 5p": 35, "La 5d": 31, "Pd 4d": 13, "Au 5d": 5, "La 4f": 3, "Sn 5s": 1, "the rest": 11}, "states_at_the_fermi_level_per_eV_per_atom_of_its_element": {"La 5d": 1.01, "La 4f": 0.1, "Pd 4d": 0.4, "Au 5d": 0.17, "Sn 5s": 0.042, "Sn 5p": 1.12}}, "structure": {"cell": {"a": 4.709, "c": 9.591}, "sites": [["La", "2b", "1/3", "2/3", 0], ["Pd", "2b", "1/3", "2/3", 0.3363], ["Au", "2b", "1/3", "2/3", 0.663], ["Sn", "2a", 0, 0, 0.2659]], "relaxed_in": "r²SCAN", "starting_structure": "a calculated one from the Open Quantum Materials Database"}, "ground_state": {"method": "r²SCAN", "program": "our DFT code", "energy_above_hull_meV_per_atom": 65, "magnetic_order": "none"}, "notes_on_the_results": {"notes": ["Within 1.5 eV of the Fermi level the density of states, per eV and atom and averaged over about 0.1 eV, is highest (0.80) at the Fermi level. Within 1.5 eV of the Fermi level it is lowest (0.19) at +1.20 eV."]}, "run_times": {"this_property": ["Our DFT code, r²SCAN single point with density of states (8 atoms, 324 k-points, 1,792-point k-mesh for the density of states): 1.7 min on 4 vCPUs (Intel Xeon)."]}}